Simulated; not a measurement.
{"formula": "Sr2YbNbO6", "space_group": "P2_1/c", "property": "the electronic and static permittivities, Born charges and optical vibrations at Γ", "method": {"name": "the dielectric response, starting from the crystal as relaxed in HSE06", "program": "our DFT code", "run_in": "HSE06", "as_run": ["Our DFT code calculated the response to a field and the vibrations at Γ by perturbation theory in HSE06, for the relaxed crystal, in its magnetic order. The force constants come from a coarser k-mesh than usual, on which soft polar vibrations come out too soft."], "by_quantity": ["birefringence: HSE06, of the electrons alone, at long wavelengths; in size", "refractive index: HSE06, of the electrons alone, at long wavelengths"], "in_general": "Perturbation theory gives the electronic permittivity and, except in most magnets, the Born charges. Where it can't take the ground state's functional, another stands in. Harmonic vibrations give the ions' part. Against measurements, r²SCAN's electronic permittivity was typically 5% off (HSE06's 2%), at worst 31% high or 66% low, and the top frequency 3%. Across 120 crystals, r²SCAN's static permittivity was typically 4% off below 20, and 21% above. Our DFT code gives the electrons' response and force constants. A repeat uses VASP. Our own scripts take slopes where runs give only forces or Berry phases, impose symmetry and sum rules, find the modes, and apply Gonze and Lee's formulas."}, "notes": ["Our DFT code calculated the response to a field and the vibrations at Γ by perturbation theory in HSE06, for the relaxed crystal, in its magnetic order. The force constants come from a coarser k-mesh than usual, on which soft polar vibrations come out too soft."], "values": {"electronic_permittivity": 4.05, "static_permittivity": 31.8, "refractive_index": 2.013, "birefringence": 0.008, "lowest_optical_vibration_at_Γ_in_cm⁻¹": 86, "highest_vibration_at_Γ_without_the_longitudinal_shift_in_cm⁻¹": 803, "highest_vibration_at_Γ_with_the_longitudinal_shift_in_cm⁻¹": 803}, "structure": {"cell": {"a": 5.774, "b": 5.833, "c": 10.001, "beta": 125.06}, "sites": [["Sr", "4e", 0.2573, 0.0338, 0.7497], ["Yb", "2a", 0, 0, 0], ["Nb", "2d", 0.5, 0, 0.5], ["O", "4e", 0.1876, 0.0225, 0.2641], ["O", "4e", 0.2664, 0.7009, 0.0385], ["O", "4e", 0.3444, 0.2268, 0.0428]], "relaxed_in": "HSE06", "starting_structure": "a measured one from the Crystallography Open Database"}, "notes_on_the_results": {"notes": ["Electronic permittivity ε∞, with the ions held: 4.05 along b, and from 4.03 to 4.07 in the plane of a and c, with a mean of 4.05. Well below the gap and above the vibrations, the mean gives a refractive index of 2.013, and the birefringence is 0.008.", "Born charges in e, as means over directions: Sr +2.50, Yb +4.45, Nb +6.80, O1 −2.71 (principal values −4.47, −1.93 and −1.73), O2 −2.70 (principal values −4.48, −1.87 and −1.77), O3 −2.71 (principal values −4.49, −1.85 and −1.77).", "Static permittivity, with the ions free and the cell held: 31.8 along b, and from 29.4 to 34.1 in the plane of a and c, with a mean of 31.8. Of the 27.7 that the ions add to the mean, 4.70 comes from the vibration at 175 cm⁻¹ (kinetic energy 53% O and 36% Yb), 3.70 from that at 168 cm⁻¹ (50% O, 31% Yb and 14% Nb) and 3.27 from that at 170 cm⁻¹ (52% Yb and 40% O). The lowest vibration that adds 0.1 or more is at 86 cm⁻¹ (55% Sr and 37% Yb), and adds 1.00. The polar vibrations' mean frequency, weighted by what each adds and taken over inverse squares, is 160 cm⁻¹.", "Optical vibrations at Γ, without the longitudinal shift, run from 86 to 803 cm⁻¹, and number 57. The lowest one's kinetic energy is 55% Sr and 37% Yb, and the highest one's 100% O. With the field that a long polar wave brings, the polar vibrations reach 716 cm⁻¹ at most, so the highest frequency is still the 803 of one that isn't polar."]}, "run_times": {"this_calculation": ["Our DFT code, HSE06 DFPT Γ-point phonons with their ground state (40 atoms, 9 k-points, spin-polarised): 9.4 h on 32 vCPUs (Intel Xeon).", "Our DFT code, HSE06 single point (40 atoms, 16 k-points, spin-polarised): 2.3 h on 16 vCPUs (AMD EPYC).", "Our DFT code, HSE06 DFPT permittivity and Born charges with their ground state (40 atoms, 16 k-points, spin-polarised): 52 min on 32 vCPUs (AMD EPYC).", "Together these used 365 vCPU-hours."]}}